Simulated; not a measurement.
{"formula": "SrCaGa4", "space_group": "Immm", "property": "electric field gradients and quadrupole couplings", "method": {"name": "r²SCAN", "program": "dft", "known_error": "In our tests on 74 crystals, 83 quadrupole couplings of various elements lay typically 10% from the measured ones, and within 25% four times in five, though small ones can be far off."}, "notes": ["The gradients are for atoms at rest. Vzz is the tensor's principal value of largest size. A coupling is the size of eQVzz/h, for the isotope's tabulated quadrupole moment Q (Stone, IAEA, INDC(NDS)-0833, 2021)."], "caution": "Some of these results are doubtful; see the notes after them.", "structure": {"cell": {"a": 4.273, "b": 7.413, "c": 9.224}, "sites": [["Sr", "2a", 0, 0, 0], ["Ca", "2c", 0.5, 0.5, 0], ["Ga", "8l", 0, 0.3338, 0.2488]], "relaxed_in": "r²SCAN", "starting_structure": "a calculated one from the Alexandria database"}, "values": {"sites": {"Sr": {"Vzz_1e21_V_per_m2": -0.56, "asymmetry": 0.25, "isotope": "87Sr", "quadrupole_coupling_size_MHz": 4.14, "highest_NQR_line_MHz": 0.686}, "Ca": {"Vzz_1e21_V_per_m2": 0.08, "asymmetry": 0.12, "isotope": "43Ca", "quadrupole_coupling_size_MHz": 0.075, "highest_NQR_line_MHz": 0.016}, "Ga": {"Vzz_1e21_V_per_m2": 4.56, "asymmetry": 0.07, "Vzz_axis": "at 83° to its shortest bond (to Ga)", "isotope": "69Ga", "quadrupole_coupling_size_MHz": 18.9, "highest_NQR_line_MHz": 9.44}}}, "ground_state": {"method": "r²SCAN", "program": "dft", "energy_above_hull_meV_per_atom": 21, "magnetic_order": "none"}, "notes_on_the_results": {"notes": ["Among the atoms of Ga, Vzz lies along 2 different directions.", "By Löwdin's projections, Ga's p orbital along the axis of Vzz holds 0.83 electrons, and the two across it 0.77 each on average. These counts move charge from anions to cations, so they compare only between sites with like neighbours, and to about 0.03 electron. In our tests an imbalance of under 0.2 electron followed the gradient poorly.", "At Sr and Ca, a coarser mesh of k-points may change the gradient by up to a quarter, or by 0.04 × 10²¹ V/m² where it is small."]}, "run_times": {"this_property": ["r²SCAN single point with electric field gradients (6 atoms, 2,880 k-points): 13 s on 16 vCPUs (AMD EPYC).", "r²SCAN single point with electric field gradients (6 atoms, 1,215 k-points): 20 s on 4 vCPUs (AMD EPYC).", "r²SCAN single point (6 atoms, 720 k-points): 19 s on 4 vCPUs (AMD EPYC).", "Together these used 6.1 vCPU-minutes."]}}